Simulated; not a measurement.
{"formula": "Ag2SnTe2S", "space_group": "Cmc2_1", "property": "surface energy and band edges", "of": {"face": "(1 0 0)", "termination": "Te, with Ag at 0.33 Å beneath it as cut"}, "method": {"name": "r²SCAN+rVV10 on a slab, with HSE06 for the band edges that are marked so", "program": "dft", "known_error": "In our tests on ten faces, ionisation energies were on average 0.4 eV off in HSE06 and 0.8 in r²SCAN, and up to 1.1 and 1.7 too low (MgO), and seven faces' affinities 0.3 and 0.4 eV off on average, and up to 0.9 and 1.2; the surface energy is untested."}, "notes": ["The cut breaks 7.5 Ag–Te (2.84 Å) bonds per nm², for the two new faces together.", "The slab is bare and stoichiometric. A learned potential (PET-OMat) chose its cut and starting positions, from which r²SCAN+rVV10 relaxed it, with its middle held. A reconstruction may have been missed.", "The values leave out spin–orbit coupling.", "The remaining notes are on the crystal's structure and ground state.", "r²SCAN+rVV10 puts Cu's and Ag's filled d levels too high, so such a compound's gap is typically 0.6 to 1.1 eV too narrow, and can close."], "structure": {"cell": {"a": 13.343, "b": 7.507, "c": 7.085}, "sites": [["Ag", "8b", 0.1448, 0.1743, 0], ["Sn", "4a", 0, 0.3425, 0.4975], ["Te", "8b", 0.1694, 0.1762, 0.6142], ["S", "4a", 0, 0.3503, 0.1368]], "relaxed_in": "r²SCAN+rVV10", "starting_structure": "a calculated one from the Alexandria database", "slab": {"atoms": 36, "thickness_A": 20.0, "surface_cell": {"a": 7.08, "b": 7.51, "gamma": 90.0}}}, "values": {"surface_energy_J_per_m2": 0.23, "ionisation_energy_eV": 5.06, "electron_affinity_eV": 4.89, "ionisation_energy_hse06_eV": 5.32, "electron_affinity_hse06_eV": 4.73, "gap_at_face_eV": 0.17, "tensile_surface_stress_averaged_over_directions_N_per_m": 0.2, "outer_atoms_move_out_from_slab_middle_A": {"Te": 0.05}}, "ground_state": {"method": "r²SCAN+rVV10", "program": "dft", "energy_above_hull_meV_per_atom": 72, "magnetic_order": "none"}, "run_times": {"this_property": ["The learned potential PET-OMat, first guess at the structure, which DFT may not use (12 atoms): 12 s on 4 vCPUs (AMD EPYC).", "The learned potential PET-OMat, screening and relaxations of candidate slabs, 3 runs (at most 128 atoms): from 95 s (1 face) to 8.4 min (12 faces) on 16 vCPUs (AMD EPYC), summing to 12 min.", "r²SCAN+rVV10 relaxation in a fixed cell, 9 runs (cell with vacuum): from 32 s (24 atoms, 12 k-points, 5 steps) to 11 min (72 atoms, 15 k-points, 15 steps) on 16 vCPUs (AMD EPYC), summing to 24 min.", "r²SCAN+rVV10 single point, 16 runs: from 9 s (24 atoms, 9 k-points, cell with vacuum) to 5.6 min (72 atoms, 40 k-points, cell with vacuum) on 16 vCPUs (AMD EPYC), summing to 23 min.", "r²SCAN+rVV10 single point, 4 runs: from 26 s (24 atoms, 9 k-points, cell with vacuum) to 45 s (12 atoms, 96 k-points) on 4 vCPUs (AMD EPYC), summing to 2.3 min.", "r²SCAN+rVV10 single point with band energies, 4 runs (cell with vacuum): from 53 s (36 atoms, 16 k-points, bands at 16 k-points) to 7.2 min (72 atoms, 40 k-points, bands at 17 k-points) on 16 vCPUs (AMD EPYC), summing to 10 min.", "r²SCAN+rVV10 single point with band energies, 2 runs (12 atoms, bands at 1 k-point): 18 s (48 k-points) and 23 s (64 k-points) on 4 vCPUs (AMD EPYC).", "HSE06 single point with band energies, 2 runs (12 atoms, 48 k-points): 66 s (bands at 3 k-points) and 78 s (bands at 4 k-points) on 16 vCPUs (AMD EPYC).", "HSE06 single point (12 atoms, 48 k-points): 2.5 min on 16 vCPUs (AMD EPYC).", "HSE06 single point, 2 runs (24 atoms, 9 k-points, cell with vacuum): 79 s to 1.9 min each on 16 vCPUs.", "Together these used 21 vCPU-hours.", "These runs were for 5 cuts of its faces together."]}}